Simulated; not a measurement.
{"formula": "Zn3InAlO6", "space_group": "R3m", "property": "second-order optical susceptibility", "method": {"name": "r²SCAN perturbation theory to third order, for the electrons at low frequency with the ions held", "program": "The DFT code, with our own scripts for the figures over directions", "known_error": "In our tests on 17 crystals with gaps over 1.5 eV in r²SCAN, a main entry was typically 15% from the one measured with infrared light and at worst 3 times it, in NaNO₂, and small entries were far rougher."}, "notes": ["The response has local fields but no excitons, and keeps r²SCAN's own gap, which is about 1.9 eV on its k-mesh, though a mesh can miss the band edges.", "d is half of χ⁽²⁾, in Voigt's notation with x along a and z along c. Symmetry, and Kleinman's at low frequency, gives the entries that aren't listed, and all change sign in the inverted crystal.", "A powder's d is Kurtz and Perry's root mean square over orientations, which ignores phase matching. The largest d is a size, without its sign.", "Miller's ratio is the powder's d over the cube of the mean linear susceptibility.", "r²SCAN can make the gap of an oxide of Zn far too narrow and the electrons' response too large, as in our tests it made ZnO's d₃₃ three times what Zu et al. (arXiv:2304.14532) measured.", "The remaining notes are on the crystal's structure and ground state.", "The gap of an oxide of Zn, Cd, In or tetravalent Sn in r²SCAN is often half the real one."], "structure": {"cell": {"a": 3.249, "c": 41.285}, "sites": [["Zn", "3a", 0, 0, 0], ["Zn", "3a", 0, 0, 0.1222], ["Zn", "3a", 0, 0, 0.5184], ["In", "3a", 0, 0, 0.2592], ["Al", "3a", 0, 0, 0.3944], ["O", "3a", 0, 0, 0.0612], ["O", "3a", 0, 0, 0.1699], ["O", "3a", 0, 0, 0.349], ["O", "3a", 0, 0, 0.44], ["O", "3a", 0, 0, 0.5659], ["O", "3a", 0, 0, 0.9527]], "relaxed_in": "r²SCAN", "starting_structure": "a calculated one, made by putting other elements into a structure from the Materials Project or the Crystallography Open Database and relaxing it with the learned potential PET-OMat"}, "values": {"powder_d_pm_per_V": 1.12, "largest_d_with_pump_and_harmonic_polarised_alike_pm_per_V": 2.51, "light_polarised_for_that_d": "along c", "d_pm_per_V": {"d33": -2.51, "d31": -0.15, "d22": -0.06}, "refractive_indices_for_light_polarised": {"across c": 1.972, "along c": 1.95}, "miller_ratio_pm_per_V": 0.048}, "ground_state": {"method": "r²SCAN", "program": "dft", "energy_above_hull_meV_per_atom": 33, "magnetic_order": "none"}, "run_times": {"this_property": ["r²SCAN DFPT Raman tensors and χ⁽²⁾ with their ground state (11 atoms, 100 k-points, 200-point k-mesh for the density and further k-points of its own for the field's response): 2.0 min on 16 vCPUs (AMD EPYC)."]}}